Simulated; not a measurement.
{"formula": "La5Au4Zn", "space_group": "P4/mmm", "property": "plasma frequency and Fermi velocity", "method": {"name": "r²SCAN", "program": "The DFT code and BoltzTraP2 26.3.1", "known_error": "In our tests on 28 metals, its plasma frequencies missed the measured ones by 13% in the median and were mostly too high, most of all in the magnets Fe and FeSn, at 1.7 and 2.6 times the measured."}, "notes": ["BoltzTraP2 interpolated the bands from 3575 irreducible k-points. The sums over the Fermi surface are at 300 K, without spin–orbit coupling. The plasma frequency is Drude's, unscreened. All electrons are taken to have one mean free path λ, which isn't calculated. Correlations that make electrons heavier are left out."], "structure": {"cell": {"a": 3.777, "c": 18.749}, "sites": [["La", "1a", 0, 0, 0], ["La", "2g", 0, 0, 0.2006], ["La", "2g", 0, 0, 0.4015], ["Au", "2h", 0.5, 0.5, 0.0998], ["Au", "2h", 0.5, 0.5, 0.3026], ["Zn", "1d", 0.5, 0.5, 0.5]], "relaxed_in": "r²SCAN", "starting_structure": "a calculated one from the Alexandria database"}, "values": {"plasma_frequency_eV": 4.49, "rms_fermi_velocity_1e5_m_per_s": 5.22, "resistivity_times_mean_free_path_1e-16_ohm_m2": 14.2, "lowest_plasma_frequency_eV": 3.78, "highest_plasma_frequency_eV": 4.8, "resistivity_times_mean_free_path_along_best_axis_1e-16_ohm_m2": 12.6, "resistivity_times_mean_free_path_along_worst_axis_1e-16_ohm_m2": 19.0}, "ground_state": {"method": "r²SCAN", "program": "dft", "energy_above_hull_meV_per_atom": 49, "magnetic_order": "none"}, "notes_on_the_results": {"notes": ["The plasma frequency is 4.80 eV in the ab plane and 3.78 along c, with a root mean square of 4.49. On their own k-mesh, these sums have 0.76 states per eV and atom at the Fermi level.", "The resistivity times λ is 12.6 × 10⁻¹⁶ Ω m² in the ab plane and 19.0 along c, with a harmonic mean of 14.2."]}, "run_times": {"this_property": ["r²SCAN single point with band energies (10 atoms, 256 k-points, bands at 44 k-points): 39 s on 4 vCPUs (AMD EPYC).", "r²SCAN single point with band energies, 14 runs (10 atoms, 256 k-points): from 17 s (bands at 220 k-points) to 45 s (bands at 648 k-points) on 16 vCPUs (AMD EPYC), summing to 7.1 min.", "BoltzTraP2, band interpolation and Boltzmann transport, 5 runs (10 atoms, 10 bands): from 4 s (44 irreducible k-points) to 13 s (1,296 irreducible k-points) on 4 vCPUs (AMD EPYC), summing to 34 s.", "BoltzTraP2, band interpolation and Boltzmann transport (10 atoms, 10 bands, 3,575 irreducible k-points): 59 s on 32 vCPUs (Intel Xeon).", "Together these used 2.5 vCPU-hours."]}}